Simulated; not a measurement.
{"formula": "Rh8GeSb2", "space_group": "Immm", "property": "relaxed structure and formation energy", "method": {"name": "r²SCAN", "program": "dft", "known_error": "On alloys and other crystals with few anions or none in our tests, it missed measured formation enthalpies by 0.05 eV per atom and volumes by 1.5% on average. Its competing phases and elements may have used any of our builds. Put on one zero, their energies agreed within 0.13 meV per atom in nine of ten, but about one magnetic run in fifty ended in another state."}, "notes": ["A learned potential took the relaxation's first steps, and DFT finished it. No distortion of lower symmetry was looked for, except any that an order of spins or orbitals brings, so the crystal may be unstable against one.", "The values with spin–orbit coupling rest on a further run, with no atom moved. All the others leave it out.", "The hull is built from a list of measured and predicted phases of these elements, in the same method. Most of those were relaxed by a learned potential and then loosely by DFT, which in a few left the potential's cell as it was.", "In our tests the cohesive energies of 22 transition metals missed by 0.4 eV per atom on average, and a compound carries its elements' errors in proportion.", "The states at the Fermi level are averaged over about 0.1 eV.", "A label such as Rh1 counts that element's sites, in the structure's order.", "The formation energy is relative to fcc Rh, diamond Ge and rhombohedral Sb.", "Our list of phases has no other structure of this formula, so none was compared."], "structure": {"cell": {"a": 3.942, "b": 7.321, "c": 11.872}, "sites": [["Rh", "4g", 0, 0.22, 0], ["Rh", "4i", 0, 0, 0.1751], ["Rh", "8l", 0, 0.2591, 0.333], ["Ge", "2b", 0, 0.5, 0.5], ["Sb", "4j", 0.5, 0, 0.3511]], "relaxed_in": "r²SCAN", "before_relaxation": {"source": "a calculated one from the Alexandria database", "space_group": "Immm", "cell": {"a": 3.967, "b": 7.402, "c": 11.987}, "sites": [["Rh", "4g", 0, 0.2223, 0], ["Rh", "4i", 0, 0, 0.1744], ["Rh", "8l", 0, 0.2575, 0.3331], ["Ge", "2b", 0, 0.5, 0.5], ["Sb", "4j", 0.5, 0, 0.3506]]}}, "values": {"formation_energy_eV_per_atom": -0.265, "energy_above_hull_meV_per_atom": 67, "cohesive_energy_eV_per_atom": 5.04, "band_gap_eV": 0.0, "states_at_fermi_level_per_eV_per_atom": 0.35, "unenhanced_sommerfeld_coefficient_mJ_per_K2_per_mol_of_atoms": 0.83, "density_g_per_cm3": 11.05, "volume_Å3_per_atom": 15.57, "magnetic_order": "none", "formation_energy_with_spin_orbit_eV_per_atom": -0.26, "band_gap_with_spin_orbit_eV": 0.0, "states_at_fermi_level_with_spin_orbit_per_eV_per_atom": 0.36, "dimensions_of_bonding": 3, "is_polar": false, "nearest_neighbours_Å": {"Rh–Ge": 2.55, "Rh–Rh": 2.63, "Rh–Sb": 2.71}, "neighbours": {"Rh1": "2 Ge at 2.55 Å, 6 Rh (2 at 2.63 and 4 at 2.80 Å) and 2 Sb at 2.71 Å", "Rh2": "8 Rh (2 at 2.63, 4 at 2.65 and 2 at 2.67 Å), 2 Ge at 2.86 Å and 2 Sb at 2.87 Å [cuboctahedron]", "Rh3": "7 Rh at 2.65 to 2.80 Å, 1 Ge at 2.65 Å and 3 Sb (2 at 2.74 and 1 at 2.81 Å)", "Ge": "12 Rh (4 at 2.55, 4 at 2.65 and 4 at 2.86 Å) [cuboctahedron]", "Sb": "10 Rh at 2.71 to 2.87 Å"}, "shortest_distances_of_other_pairs_Å": {"Sb–Sb": 3.54, "Ge–Ge": 3.94}, "lowest_mixture_of_other_formulas": [{"formula": "Rh3Sb2", "space_group": "Cmcm", "share_of_atoms": 0.455, "formation_energy_eV_per_atom": -0.449, "structure_is_from": "our own calculations"}, {"formula": "Rh2Ge", "space_group": "Pnma", "share_of_atoms": 0.273, "formation_energy_eV_per_atom": -0.468, "structure_is_from": "the Materials Project"}, {"formula": "Rh", "share_of_atoms": 0.273}], "energy_above_that_mixture_meV_per_atom": 67}, "notes_on_the_results": {"notes": ["No lower state came from starting with parallel or opposed spins."]}, "run_times": {"relaxation_and_ground_state": ["The learned potential PET-MAD, first guess at the structure, which DFT may not use (11 atoms): 12 s on 4 vCPUs (Intel Xeon).", "r²SCAN single point, 9 runs (11 atoms): from 7 s (288 k-points, light settings) to 29 s (540 k-points) on 4 vCPUs (AMD EPYC), summing to 2.3 min.", "r²SCAN single point, 4 runs (22 atoms, spin-polarised, light settings): from 18 s (144 k-points) to 50 s (150 k-points) on 16 vCPUs, summing to 2.1 min.", "r²SCAN relaxation (11 atoms, 288 k-points, 9 steps): 15 s on 16 vCPUs (AMD EPYC).", "r²SCAN single point with band energies (11 atoms, 300 k-points, bands at 192 k-points): 12 s on 16 vCPUs (AMD EPYC).", "r²SCAN single point with density of states (11 atoms, 128 k-points, 1,024-point k-mesh for the density of states): 12 s on 16 vCPUs (Intel Xeon).", "r²SCAN+SOC single point with density of states (11 atoms, 128 k-points, 1,024-point k-mesh for the density of states): 23 s on 16 vCPUs (AMD EPYC).", "Together these used 60 vCPU-minutes."]}}